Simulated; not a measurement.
{"formula": "C12H8Cl2N2Pb", "space_group": "C2/c", "property": "spin–orbit splittings at the band edges", "method": {"name": "r²SCAN with spin–orbit coupling", "program": "dft", "known_error": "In our tests on 11 semiconductors with no atom heavier than tellurium, r²SCAN's split-off energies were typically 5% under the measured ones (in Carrier and Wei, arXiv:cond-mat/0403409), while its gaps are usually too narrow, and its spin splittings have had only one test against measurement (Sakano et al., arXiv:1205.3005)."}, "notes": ["The bands, and so the gap, were made self-consistent with spin–orbit coupling, with no atom moved.", "The crystal has an inversion, which with time reversal keeps every level twofold, so no band's spins are split.", "Coordinates of k are in the reciprocal axes of the conventional cell.", "The remaining notes are on the crystal's structure and ground state.", "Without spin–orbit coupling, the gap in r²SCAN+rVV10 of a halide of Tl or Pb is typically about 10% too narrow."], "structure": {"cell": {"a": 15.591, "b": 10.128, "c": 8.1, "beta": 103.99}, "sites": [["N", "8f", 0.0718, 0.245, 0.3884], ["H", "8f", 0.0676, 0.2061, 0.8685], ["H", "8f", 0.1652, 0.341, 0.5698], ["H", "8f", 0.1838, 0.0828, 0.0695], ["H", "8f", 0.2427, 0.1344, 0.6938], ["Pb", "4e", 0, 0.4532, 0.25], ["C", "8f", 0.037, 0.1145, 0.8145], ["C", "8f", 0.0382, 0.1285, 0.3205], ["C", "8f", 0.0763, 0.0064, 0.3851], ["C", "8f", 0.1421, 0.2448, 0.5187], ["C", "8f", 0.1524, 0.0095, 0.52], ["C", "8f", 0.1851, 0.1289, 0.5878], ["Cl", "8f", 0.1253, 0.4118, 0.048]], "relaxed_in": "r²SCAN+rVV10", "starting_structure": "a measured one from the Crystallography Open Database"}, "values": {"r²SCAN_gap_without_the_coupling_eV": 2.45, "r²SCAN_gap_with_the_coupling_eV": 2.41, "valence_top_at": "zone-boundary point k = (1, 0, 0)", "conduction_bottom_at": "zone-boundary point k = (1, 0, 0)", "valence_spin_splitting_meV": 0, "valence_spin_splitting_coefficient_α_eV_Å": 0, "conduction_spin_splitting_meV": 0, "conduction_spin_splitting_coefficient_α_eV_Å": 0}, "ground_state": {"method": "r²SCAN+rVV10", "program": "dft", "energy_above_hull_meV_per_atom": 183, "magnetic_order": "none"}, "notes_on_the_results": {"notes": ["Without the coupling, neither edge is a threefold level that lies clear of the other bands, so no split-off energy is given."]}, "run_times": {"this_property": ["r²SCAN single point, 2 runs (50 atoms): 11 s (18 k-points) and 14 s (64 k-points) on 16 vCPUs (AMD EPYC).", "r²SCAN single point with band energies, 2 runs (50 atoms, 18 k-points): 15 s (bands at 16 k-points) and 19 s (bands at 44 k-points) on 16 vCPUs (AMD EPYC).", "r²SCAN+SOC single point with band energies (50 atoms, 18 k-points, with a search for the band edges over many further k-points): 30 s on 16 vCPUs (AMD EPYC).", "Together these used 24 vCPU-minutes."]}}